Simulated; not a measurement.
{"property": "binding of a point defect to a dislocation", "host": "AlN", "host_structure": "wurtzite", "dislocation": "threading edge (a-type) dislocation", "burgers_vector": "1/3⟨11-20⟩, 3.11 Å long", "line": "[0001]", "glide_plane": "{1-100}", "form": "4 ring (rings as seen along the line)", "defect": "Ga in place of Al", "series": ["Substitutes for Al, and its vacancy, at the threading edge (a-type) dislocation (4 ring) in AlN, by defect", "Ga in place of Al at the dislocations of AlN, by dislocation"], "definition": "The defect's energy in the perfect crystal less that at its best place found at the core, each over the same cell without it, so that a positive value means attraction. The defect is defined by the atoms added and removed, and may take any shape. The main value has the Fermi level at the middle of each method's own gap, and on each side the charge that HSE06 makes stable there, among those found. The cores' own bands keep their filling.", "cell": "A periodic cell of 680 atoms, 10.0 Å long along the line, has two straight dislocations of opposite sign. Each lies 18 Å from the nearest other, and the cell was strained to cancel its mean stress, except along the line. One dislocation takes the defect.", "method": "Plane-wave PAW DFT in our DFT code, at 0 K, with no vibrations or spin–orbit coupling. Every run has a cutoff of 330 eV (the middle of its fade, and below the program's default for many elements) and Gaussian smearing of 0.01 eV. r²SCAN relaxed the structures, at its own lattice. The values in HSE06 and a dielectric-dependent r²SCAN hybrid (23.6% exact exchange, which is 1/ε∞ in r²SCAN) are single points on those. Each supercell's energy follows our DFT code's search for lower electronic states, magnetic ones included. The reference is a perfect supercell of 672 atoms with the same length along the line. Forces are under 0.02 eV/Å, at the k-point (¼, ¼, ¼). Charged cells have Kumagai and Oba's correction, with r²SCAN's static permittivity (a mean of 8.2), and the two cells are aligned by the potential at the atoms farthest from the cores. A charge counts only where our own test finds its carriers bound to the defect, and not spread through the cell or along a core. A carrier that only a hybrid's own relaxation would trap is missed.", "search": "At the core the learned potential PET-MAD made 63 relaxations, from unlike sites and from random leaps. At each charge of the main search another learned potential relaxed 43 starts. DFT relaxed 21 structures: the lowest of those and some sites picked for their strain or bonding, and at other charges its own lowest and some with a bond opened. The perfect crystal was searched likewise, with 8 in DFT.", "known_errors": "This kind of calculation missed its small check against measurements. In Si, r²SCAN binds neutral O 44% and neutral B 90% more strongly than measured, and neutral Au 53% more weakly, though measurements average over sites. A weaker check of sites, mostly against images of nitride alloys, passed with 9 of 10: in eight cases in GaN, AlN and diamond (four from one experiment) r²SCAN puts the solute on the observed side of the core, as its size alone would, and in GaN it picks the dislocation that gathers more Al, but not the one that gathers more Mg. Binding energies in other hosts, and the charge levels, are unchecked. In 15 repeats, a cell with 1.8 times the atoms changed r²SCAN's binding by 0.025 eV (3%) on average, and by up to 0.08 eV (20%) for a charged dopant in GaAs. In 5, a longer line changed it by 0.016 eV (1%) on average. In 29 random cases, two searches from different seeds, one twice as wide and neither with exchanges of atoms, gave main values within 0.05 eV in 25. For a vacancy and an interstitial in SiC they differed by 0.6 and 0.7 eV (19 and 66%). In 6 cases the energy at some charge differed by over 0.1 eV, so the other charges and the levels are less sure. On 67 bindings in 14 semiconductors, r²SCAN in VASP differed by 0.024 eV (2%) on average, and at most by 0.18 eV (43%), for Cu in InP. That leaves out five in which VASP ended in another spin state, and those in which it gave no value. In 58 tests of r²SCAN, PBEsol and RPBE on small cells, these settings gave forces within 0.5% of those at 600 eV with the default cores.", "doubts": ["Some of these results are doubtful; see the notes after them."], "charge": {"at_the_core": 0, "in_the_perfect_crystal": 0}, "binding_energy_eV": {"r²SCAN": 0.41, "HSE06": 0.4, "dielectric-dependent r²SCAN hybrid": 0.38}, "agreement": "All find attraction. They span 0.03 eV, or 8% of their mean size.", "by_charge": {"+2": {"r²SCAN at the core": "leaves holes in a band", "r²SCAN in the perfect crystal": "leaves holes in a band"}, "+1": {"r²SCAN at the core": "leaves holes in a band", "r²SCAN in the perfect crystal": "not calculated"}, "0": {"r²SCAN at the core": "3 N at 1.84–1.93 Å, 0.0 μB", "r²SCAN in the perfect crystal": "4 N at 1.94–1.95 Å, 0.0 μB", "binding_eV": {"r²SCAN": 0.41, "HSE06": 0.4}}, "−1": {"r²SCAN at the core": "3 N at 1.91–2.02 Å, 1.0 μB", "r²SCAN in the perfect crystal": "4 N at 1.98–2.06 Å, 1.0 μB, and metastable, as freeing carriers to a band gains 0.75 eV"}, "−2": {"r²SCAN at the core": "3 N at 1.99–2.16 Å, 0.0 μB, but not stable while the clean core is neutral, so the core itself may hold these carriers", "r²SCAN in the perfect crystal": "4 N + 2 Al at 2.09–2.58 Å, 0.0 μB, and metastable, as freeing carriers to a band gains 1.40 eV"}}, "charge_levels": {"about": "Transitions between the charges that count, in eV above the perfect crystal's valence edge, so with no shallow, hydrogen-like ones. HSE06 has only the charges that r²SCAN makes stable in or near its gap, at the core or in the crystal. The core's are given only within the window in which the clean core stays neutral, as judged by the clean array's bands and by opening a bond to trap two carriers, with like trials of one. Here it's narrowed by a deeper trap, which separate runs found by relaxing a guest's charged form without the guest.", "r²SCAN": {"crystal's_gap": 4.91, "in_the_perfect_crystal": "none found", "window": [0.56, 3.09], "at_the_core": {"0/−1": 2.85}, "binding_eV_with_the_Fermi_level_at_the_window's_ends": [0.41, 0.65]}, "HSE06": {"crystal's_gap": 5.59, "in_the_perfect_crystal": "none found", "window": [0.63, 3.72], "at_the_core": {"0/−1": 3.5}, "binding_eV_with_the_Fermi_level_at_the_window's_ends": [0.4, 0.61]}}, "by_place": {"about": "r²SCAN's binding at each unlike place that it relaxed, with the charge 0 there and in the perfect crystal.", "columns": ["x from the core's middle (Å)", "y", "the clean site's volume (% over the crystal's)", "nearest atoms", "binding (eV)"], "rows": [[-2.3, 1.7, 12.4, "3 N at 1.84–1.93 Å", 0.41], [1.8, 1.5, 11.4, "4 N at 1.94–2.37 Å", 0.3], [3.5, 0.7, 7.6, "4 N at 1.97–2.06 Å", 0.2], [0.0, 0.3, 8.5, "5 N at 2.08–2.22 Å", 0.14], [13.2, -0.7, -1.1, "4 N at 1.93–1.94 Å", -0.02, "between the dislocations"], [0.0, -2.5, -8.9, "4 N at 1.88–1.91 Å", -0.15]]}, "structures_in_r²SCAN": {"about": "Of the main states. Atoms are given in Å from the guest, with z along the line, and at the core y normal to {1-100}. The crystal's nearest neighbours are 1.89 Å apart. A Löwdin charge depends on its basis, and suits only a comparison of the two places.", "clean_core": {"period_ang": 4.98, "in_4.98_ang_of_line": {"rings_of_3_4_5_or_7_atoms": {"4": 2}, "atoms_without_their_four_usual_neighbours": {"Al bonded to 5 N": 1, "N bonded to 5 Al": 1}}, "shortest_and_longest_bonds_ang": {"Al–N": [1.82, 2.23]}, "least_and_greatest_bond_angle_deg": [71, 149]}, "at_the_core": {"ang_from_the_core's_middle": 2.9, "side": "away from the extra half-plane (stretched)", "clean_site's_Voronoi_volume_percent_over_the_crystal's": 12.4, "clean_site's_neighbours": {"N": 4}, "electron's_potential_energy_at_the_clean_site_over_the_far_atoms'_eV": -0.94, "nearest_atoms": "3 N at 1.84–1.93 Å", "ang_off_its_site": 0.53, "host_atoms_that_moved_over_0.3_bonds": 0, "Lowdin_charge_e": 0.83, "moment_added_to_the_cell_muB": 0.0, "atoms": ["Ga 0.00 0.00 0.00", "N 0.13 -0.11 1.83", "N 0.47 1.70 -0.72", "N -1.52 -0.92 -0.73", "Al -1.18 2.63 -0.12", "Al 0.46 1.63 2.36", "Al -1.48 -0.91 2.36", "Al -3.04 0.08 -0.11", "Al 0.46 1.61 -2.64", "Al -1.47 -0.90 -2.64", "Al 1.20 -2.96 -0.11", "N 0.11 -0.09 -3.23", "N 2.74 -1.57 -0.71", "Al -1.79 -2.71 -0.11", "Al 2.23 2.36 -0.12", "N -1.17 2.59 1.79"]}, "in_the_perfect_crystal": {"nearest_atoms": "4 N at 1.94–1.95 Å", "ang_off_its_site": 0.01, "host_atoms_that_moved_over_0.3_bonds": 0, "Lowdin_charge_e": 0.85, "moment_added_to_the_cell_muB": 0.0, "relaxation_volume_from_the_cell's_pressure_ang3": 1.9, "atoms": ["Ga 0.00 0.00 0.00", "N 1.59 -0.92 -0.61", "N -1.59 -0.92 -0.61", "N 0.00 1.84 -0.61", "N 0.00 0.00 1.95", "Al -1.56 -0.90 2.49", "Al 1.56 -0.90 2.49", "Al 0.00 1.80 2.49", "N 0.00 0.00 -3.08", "Al 1.56 -0.90 -2.51", "Al 0.00 1.80 -2.51", "Al -1.56 -0.90 -2.51", "Al -1.56 2.70 -0.01", "Al 3.12 0.00 -0.01", "Al 1.56 2.70 -0.01", "Al -1.56 -2.70 -0.01", "Al -3.12 0.00 -0.01", "Al 1.56 -2.70 -0.01"]}}, "notes_on_the_results": {"doubts": ["With the guest replaced by Al again, the dislocation relaxed up to 0.23 eV below the clean cell in r²SCAN. In every method such a fall is taken off the binding of each state whose core has changed in that way, which for the main one is 0.23 eV in r²SCAN, 0.29 eV in HSE06 and 0.57 eV in the dielectric-dependent r²SCAN hybrid. A state that is only about halfway there is unsure by the whole fall, and a level includes any difference between its two charges' falls.", "Atoms over two bonds from the defect moved by up to 0.6 Å, so the core has shifted or been rebuilt, and the value holds for one defect in each 10 Å of line."]}, "run_times": ["r²SCAN relaxation of the host alone in the dipole's cell, with a search for lower electronic states, in our DFT code (680 atoms): 462 s on 16 vCPUs (AMD EPYC).", "a search of a defect's sites and shapes, with the learned potential PET-MAD, 2 runs (672 to 680 atoms): 196 to 248 s each on 16 vCPUs (AMD EPYC).", "r²SCAN relaxation of the defect in the dipole's cell, with a search for lower electronic states, in our DFT code, 21 runs (680 atoms): 411 to 12,625 s each on 16 vCPUs (AMD EPYC).", "relaxations with a learned potential, and not DFT, 9 runs (672 to 680 atoms): 6 to 40 s each on one shared H100.", "r²SCAN relaxation of the host after the guest has left, in the dipole's cell, with a search for lower electronic states, in our DFT code, 4 runs (680 atoms): 728 to 2,333 s each on 16 vCPUs (AMD EPYC, Intel Xeon).", "HSE06 single point of the defect in the dipole's cell, with a search for lower electronic states, in our DFT code, 3 runs (680 atoms): 41 to 45 s each on one H100.", "HSE06 single point of the host alone in the dipole's cell, with a search for lower electronic states, in our DFT code (680 atoms): 38 s on one H200.", "HSE06 single point of the host after the guest has left, in the dipole's cell, with a search for lower electronic states, in our DFT code, 2 runs (680 atoms): 1,830 to 2,333 s each on 32 vCPUs (Intel Xeon).", "r²SCAN relaxation of carriers that the clean core traps, in the dipole's cell, with a search for lower electronic states, in our DFT code, 4 runs (680 atoms): 784 to 5,592 s each on 16 vCPUs (AMD EPYC, Intel Xeon).", "HSE06 single point of carriers that the clean core traps, in the dipole's cell, with a search for lower electronic states, in our DFT code (680 atoms): 1,411 s on 32 vCPUs (Intel Xeon).", "dielectric-dependent r²SCAN hybrid single point of the defect in the dipole's cell, with a search for lower electronic states, in our DFT code (680 atoms): 59 s on one H100.", "dielectric-dependent r²SCAN hybrid single point of the host alone in the dipole's cell, with a search for lower electronic states, in our DFT code (680 atoms): 60 s on one H200.", "dielectric-dependent r²SCAN hybrid single point of the host after the guest has left, in the dipole's cell, with a search for lower electronic states, in our DFT code (680 atoms): 3,324 s on 32 vCPUs (Intel Xeon).", "r²SCAN relaxation of the host alone in the perfect supercell, with a search for lower electronic states, in our DFT code (672 atoms): 371 s on 16 vCPUs (AMD EPYC).", "r²SCAN relaxation of the defect in the perfect supercell, with a search for lower electronic states, in our DFT code, 8 runs (672 atoms): 405 to 2,082 s each on 16 vCPUs (AMD EPYC).", "HSE06 single point of the defect in the perfect supercell, with a search for lower electronic states, in our DFT code (672 atoms): 41 s on one H100.", "HSE06 single point of the host alone in the perfect supercell, with a search for lower electronic states, in our DFT code (672 atoms): 45 s on one H200.", "dielectric-dependent r²SCAN hybrid single point of the defect in the perfect supercell, with a search for lower electronic states, in our DFT code (672 atoms): 52 s on one H200.", "dielectric-dependent r²SCAN hybrid single point of the host alone in the perfect supercell, with a search for lower electronic states, in our DFT code (672 atoms): 54 s on one H200.", "HSE06 single point of the defect in the dipole's cell, with a search for lower electronic states, in our DFT code (680 atoms): 47 s on one H200."]}